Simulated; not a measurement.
{"formula": "BaPdAuGaSn", "space_group": "P4/nmm", "property": "Mössbauer parameters", "of": {"nucleus": "197Au"}, "method": {"name": "r²SCAN", "program": "dft", "known_error": "Those of linear gold(I) were 11 to 38% too small, and those of square-planar gold(III) up to 1.9 mm/s off, most of all where the measured one is near zero."}, "notes": ["Spin–orbit coupling is left out, which can move the gradients at and beside Au and Sn. In our tests it moved some heavy elements' by next to nothing, and Bi's in Bi₂Se₃ by over half.", "The line was fitted to shifts from −1.47 to +2.45 mm/s, so one outside that range may be further off."], "structure": {"origin_choice": 2, "cell": {"a": 4.69, "c": 10.863}, "sites": [["Ba", "2c", 0.25, 0.25, 0.2576], ["Pd", "2a", 0.75, 0.25, 0], ["Au", "2c", 0.25, 0.25, 0.6152], ["Ga", "2b", 0.75, 0.25, 0.5], ["Sn", "2c", 0.25, 0.25, 0.8821]], "relaxed_in": "r²SCAN", "starting_structure": "a calculated one from the Open Quantum Materials Database"}, "values": {"sites": {"Au": {"isomer_shift_mm_per_s": null, "quadrupole_splitting_mm_per_s": 0.42, "Vzz_1e21_V_per_m2": 3.95, "asymmetry": 0, "Vzz_axis": "along c (towards a neighbouring Sn)"}}}, "ground_state": {"method": "r²SCAN", "program": "dft", "energy_above_hull_meV_per_atom": 57, "magnetic_order": "none"}, "notes_on_the_results": {"notes": ["The parameters are for atoms at rest. Velocities are for the γ ray of 77.3 keV. The splitting has the sign of eQVzz, for the ground level's tabulated quadrupole moment Q of +547 mb (Stone, IAEA, INDC(NDS)-0833, 2021).", "At Au the isomer shift comes out as +4.47 mm/s.", "By Löwdin's projections in the DFT code, Au's d orbitals hold 9.57 electrons, and dxy + dx²−y² − (dxz + dyz)/2 − dz² is −0.04, with z along the axis of Vzz. These counts move charge from anions to cations, so they compare only between sites with like neighbours, and to about 0.03 electron. A positive imbalance makes Vzz more positive, but uneven p orbitals, which aren't counted, often outweigh it.", "The isomer shift is against a source in Pt, from the density at the nucleus by a straight line that is fitted to the measured shifts of 12 sites. It misses those by nearly a fifth of their range, so the shift isn't given as a value."]}, "run_times": {"this_property": ["r²SCAN single point with electric field gradients (10 atoms, 1,620 k-points): 2.5 min on 4 vCPUs (Intel Xeon).", "r²SCAN single point with electric field gradients on a coarser k-mesh as a check (10 atoms, 768 k-points): 38 s on 4 vCPUs (Intel Xeon).", "r²SCAN single point (10 atoms, 384 k-points): 41 s on 4 vCPUs (Intel Xeon).", "Together these used 15 vCPU-minutes."]}}